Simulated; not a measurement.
{"formula": "LaMn2Pt3", "space_group": "P6/mmm", "property": "magnetic moments under pressure", "method": {"name": "r²SCAN, from cells of slightly less and more volume with the shape and atoms relaxed, at 0 K", "program": "dft", "known_error": "In our tests of r²SCAN on three strongly magnetic metals, the net moment's fall with pressure was within 12% of the measured one in two of them, but three times too small in YFe₂, and in 29 crystals whose d ln m/d ln V was 1 or more, another meta-GGA found no magnetic order in half, and typically differed by a factor of two in the rest."}, "notes": ["r²SCAN can give V, Cr or Mn moments that are too large, or that the real metal lacks, and may then make it far too soft. In one test, on ten metals in which a third or more of the atoms were of those elements and had at least 1 μB, three bulk moduli were 24 to 43% below the measured ones, and the rest within 18%.", "The values leave out spin–orbit coupling.", "The remaining notes are on the crystal's structure and ground state.", "r²SCAN can give a metal moments that are too large, or that the real one lacks, and can choose the wrong order.", "r²SCAN's large moments on Mn made several metals' volumes over 5% too large in our tests."], "values": {"log_moment_slope_with_log_volume": 0.45, "hydrostatic_bulk_modulus_GPa": 137}, "structure": {"cell": {"a": 5.572, "c": 4.138}, "sites": [["La", "1a", 0, 0, 0], ["Mn", "2c", "1/3", "2/3", 0], ["Pt", "3g", 0.5, 0, 0.5]], "relaxed_in": "r²SCAN", "starting_structure": "a calculated one from the Alexandria database"}, "ground_state": {"method": "r²SCAN", "program": "dft", "energy_above_hull_meV_per_atom": 81, "magnetic_order": "ferromagnetic"}, "notes_on_the_results": {"notes": ["With 2% less and more volume (steps of 0.02 in ln V), and the shape and atoms relaxed, in the same magnetic order, the pressure changes by +2.88 and −2.61 GPa, which is a bulk modulus of 137 GPa. Each 1% of volume changes a by 0.42% and c by 0.15%.", "The integral of the spin density's size, which is 1.56 μB per atom, changes by −0.95% when squeezed and by +0.87% when stretched, so d ln m/d ln V is 0.45. The net moment changes by −0.092 and +0.090 μB per formula unit."]}, "run_times": {"this_property": ["r²SCAN relaxation in a fixed cell, 5 runs (6 atoms, 972 k-points, spin-polarised, 1 step): 7 to 11 s each on 16 vCPUs, summing to 44 s."]}}